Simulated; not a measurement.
{"formula": "YNi12B6", "space_group": "R-3m", "property": "dilute substitutional solute", "of": {"solute": "O", "on_the_site_of": "B"}, "method": {"name": "r²SCAN supercell, relaxed in a fixed cell and corrected for its strain", "program": "dft", "known_error": "In pure non-magnetic metals, plain r²SCAN missed 22 measured heats of solution by 0.13 eV on average and up to 0.5, 32 changes of volume by 0.6 Å³ and up to 3.8, with transition metals' the worst, and 18 bindings with a vacancy by 0.07 eV and up to 0.2, and all three heats at saturation were 0.3 to 0.7 eV too high; no compound was checked."}, "notes": ["One atom of O took the place of one of B in a supercell of 76 atoms that repeats every 9.4 Å, and the atoms were relaxed in the fixed cell."], "structure": {"cell": {"a": 9.417, "c": 7.316}, "sites": [["Y", "3a", 0, 0, 0], ["Ni", "18g", 0.3695, 0, 0.5], ["Ni", "18h", 0.0889, 0.9111, 0.365], ["B", "18h", 0.1451, 0.8549, 0.6199]], "relaxed_in": "r²SCAN", "starting_structure": "a calculated one from the Materials Project"}, "values": {"replaces": "B", "heat_of_solution_from_its_element_eV": -1.33, "chemical_potential_of_the_replaced_atom_for_that_heat_from_its_element_eV": -0.95, "heat_of_solution_at_saturation_eV": 3.82, "change_of_volume_Å3_per_solute_atom": 1.4}, "ground_state": {"method": "r²SCAN", "program": "dft", "energy_above_hull_meV_per_atom": 0, "magnetic_order": "none"}, "notes_on_the_results": {"notes": ["Its heat of solution on B is −1.33 eV, counted from O₂ molecules, so dissolving it gives off heat. That is for the growth of the host that favours the solute most, with a chemical potential, counted from the element at 0 K, of −0.95 eV for B, in equilibrium with solid Ni₃B from the Materials Project and solid YNi₄B from the Materials Project. At saturation the heat on B is 3.82 eV, with chemical potentials, counted from the elements at 0 K, of −4.86 eV for O and −0.66 eV for B, in equilibrium with solid Ni₃B from the Materials Project, solid Ni₂B from the Materials Project and solid Y₂O₃ from the Materials Project. The higher the heat at saturation, the less dissolves there. The other elements' sites weren't calculated, and may be cheaper.", "Relaxing moves the nearest atoms: 7 Ni by between 0.06 Å inwards and 0.08 Å outwards. The O ends 1.09 Å off the site, and as nearest neighbours has 4 Ni at 1.99 to 2.04 Å and 1 Y at 2.14 Å. By the cell's stress and the host's bulk modulus, each atom of O would swell the crystal by 1.4 Å³, or 15% of a mean atom's volume. This state has no moments, and no run started with one on the solute.", "No site between the atoms was calculated. The cell was relaxed again after the O had been pushed 0.3 Å off its place, so that no symmetry could hold it. That gained no more than 0.02 eV. A lower form may still have been missed. Zero-point motion and the entropy of vibrations are left out."]}, "run_times": {"this_property": ["Choice of a supercell: 1 s on 16 vCPUs (AMD EPYC).", "r²SCAN single point, 5 runs: from 10 s (19 atoms, 800 k-points) to 3.7 min (76 atoms, 200 k-points) on 16 vCPUs (AMD EPYC), summing to 6.4 min.", "r²SCAN relaxation in a fixed cell, 3 runs (76 atoms, 25 k-points): from 79 s (4 steps) to 2.4 min (5 steps) on 16 vCPUs (AMD EPYC), summing to 5.5 min.", "Together these used 3.2 vCPU-hours.", "Its runs, timed or not, include those on the perfect crystal, but not any shared ones behind its elements' energies and its competing phases."]}}